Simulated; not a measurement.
{"formula": "NiRhO4", "space_group": "I4_1md", "property": "Bader charges", "method": {"name": "r²SCAN+U (U = 2.4 eV on Ni), with Bader's analysis of the density", "program": "our DFT code", "known_error": "In our tests on over 100 crystals, our DFT code's and VASP's mean charges of an element differed by 0.01 e in the median, and by about 0.3 e at most, in perchlorates, where our DFT code's match a calculation with all the electrons."}, "notes": ["A Bader charge is not an oxidation state: in a salt it's usually smaller, and in an alloy it also counts how the atoms share the space.", "Our own script averages the atoms' charges, and gives any maximum of the density on a bond between two like atoms of a non-metal or metalloid to those atoms.", "Electrons between the atoms, as in an electride, count as an atom's unless the density has a maximum there.", "The remaining notes are on the crystal's structure and ground state.", "r²SCAN+U can choose the wrong magnetic order, or give one to a crystal that really has none."], "caution": "The crystal's structure or ground state is in some doubt; see the notes after the results.", "values": {"mean_charges_e": {"Ni": 1.51, "Rh": 1.86, "O": -0.84}, "mean_basin_volumes_Å3": {"Ni": 7.4, "Rh": 10.0, "O": 10.4}}, "structure": {"cell": {"a": 6.234, "c": 6.061}, "sites": [["Ni", "4a", 0, 0, 0], ["Rh", "4a", 0, 0, 0.4926], ["O", "8b", 0, 0.1958, 0.7437], ["O", "8b", 0, 0.197, 0.2452]], "relaxed_in": "r²SCAN+U (U = 2.4 eV on Ni)", "starting_structure": "a calculated one from the Alexandria database"}, "ground_state": {"method": "r²SCAN+U", "program": "our DFT code", "energy_above_hull_meV_per_atom": 83, "magnetic_order": "ferromagnetic"}, "notes_on_the_results": {"notes": ["The remaining notes are on the crystal's structure and ground state.", "The crystal comes out as a metal with its U, which suits insulators: a U favours moments, and an order of charges or orbitals that would open a gap can be missed."]}, "run_times": {"this_property": ["Our DFT code, r²SCAN+U single point with Bader charges (12 atoms, 768 k-points, spin-polarised): 48 s on 16 vCPUs (AMD EPYC)."]}}